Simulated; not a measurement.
{"formula": "Mg2PSe", "space_group": "Cm", "property": "band gap", "method": {"name": "HSE06, without phonons or spin–orbit coupling, but for the values that name the coupling", "program": "dft", "known_error": "In our tests on 150 semiconductors to which it gave 1 to 4 eV, HSE06 missed the measured gap by 0.3 eV on average, and was up to about 1 eV too narrow in ionic ones."}, "notes": ["HSE06's band edges were sought on its k-mesh, at points where the ground state's bands lie at or near their edges, and where its own levels pointed to a narrower gap. So a place that symmetry doesn't fix is usually taken from those bands, and is only rough.", "Coordinates of k are in the reciprocal axes of the conventional cell."], "values": {"band_gap_eV": 1.87, "gap_type": "indirect, but nearly direct", "valence_top_at": "near k = (0.2, 0, −0.44)", "conduction_bottom_at": "zone-boundary point k = (0, 0, 0.5)", "least_direct_gap_eV": 1.89, "least_direct_gap_at": "zone-boundary point k = (0, 0, 0.5)", "band_gap_with_spin_orbit_eV": 1.87}, "structure": {"cell": {"a": 7.391, "b": 4.33, "c": 12.32, "beta": 101.31}, "sites": [["Mg", "2a", 0, 0, 0], ["Mg", "2a", 0.1681, 0, 0.557], ["Mg", "2a", 0.4213, 0, 0.2778], ["Mg", "2a", 0.6672, 0, 0.7694], ["P", "2a", 0.0212, 0, 0.792], ["P", "2a", 0.8497, 0, 0.6151], ["Se", "2a", 0.107, 0, 0.3409], ["Se", "2a", 0.3554, 0, 0.0629]], "relaxed_in": "r²SCAN", "starting_structure": "a calculated one from the Alexandria database"}, "ground_state": {"method": "r²SCAN", "program": "dft", "energy_above_hull_meV_per_atom": 105, "band_gap_eV": 1.53, "magnetic_order": "none"}, "notes_on_the_results": {"notes": ["At their nearest, the two edges' k-points lie 0.18 Å⁻¹ apart.", "Spin–orbit coupling doesn't change the gap in r²SCAN on this structure, and so is taken not to change HSE06's.", "The remaining notes are on the crystal's structure and ground state.", "The crystal's relaxation began in space group P1 with 8 atoms in the primitive cell, and ended within 0.03 Å of the higher symmetry of space group Cm."]}, "run_times": {"this_property": ["HSE06 single point with band energies (8 atoms, 60 k-points, bands at 5 k-points): 34 s on 16 vCPUs (Intel Xeon).", "r²SCAN+SOC single point with band energies (8 atoms, 60 k-points, with a search for the band edges over many further k-points): 42 s on 16 vCPUs (Intel Xeon).", "Together these used 20 vCPU-minutes.", "Of these, the runs added for a study of the band edges with spin–orbit coupling (methods run: r²SCAN+SOC) used 11 vCPU-minutes.", "A calculation may also rest on runs that weren't added for it."]}}